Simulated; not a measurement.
{"formula": "Ca3CuAg", "space_group": "P2_1/m", "property": "relaxed structure and formation energy", "method": {"name": "r²SCAN", "program": "dft", "known_error": "On alloys and other crystals with few anions or none in our tests, it missed measured formation enthalpies by 0.05 eV per atom and volumes by 1.5% on average. Its competing phases and elements may have used one too. Put on one zero, their energies agreed within 0.13 meV per atom in nine of ten, but about one magnetic run in fifty ended in another state."}, "notes": ["A learned potential took the relaxation's first steps, and DFT finished it. No distortion of lower symmetry was looked for, except any that an order of spins or orbitals brings, so the crystal may be unstable against one.", "The hull is built from a list of measured and predicted phases of these elements, in the same method. Most of those were relaxed by a learned potential and then loosely by DFT, which in a few left the potential's cell as it was.", "In our tests the cohesive energies of 22 transition metals missed by 0.4 eV per atom on average, and a compound carries its elements' errors in proportion.", "The states at the Fermi level are averaged over about 0.1 eV.", "A label such as Ca1 counts that element's sites, in the structure's order.", "The formation energy is relative to fcc Ca, fcc Cu and fcc Ag.", "Our list of phases has no other structure of this formula, so none was compared."], "structure": {"cell": {"a": 8.096, "b": 4.24, "c": 8.604, "beta": 109.14}, "sites": [["Ca", "2e", 0.0808, 0.25, 0.2332], ["Ca", "2e", 0.3092, 0.25, 0.9256], ["Ca", "2e", 0.6503, 0.25, 0.412], ["Cu", "2e", 0.0494, 0.25, 0.5693], ["Ag", "2e", 0.6415, 0.25, 0.7989]], "relaxed_in": "r²SCAN", "before_relaxation": {"source": "a calculated one from the Alexandria database", "space_group": "P2_1/m", "cell": {"a": 8.146, "b": 4.265, "c": 8.646, "beta": 109.29}, "sites": [["Ca", "2e", 0.076, 0.25, 0.2313], ["Ca", "2e", 0.312, 0.25, 0.928], ["Ca", "2e", 0.6519, 0.25, 0.412], ["Cu", "2e", 0.0535, 0.25, 0.5748], ["Ag", "2e", 0.6428, 0.25, 0.7969]]}}, "values": {"formation_energy_eV_per_atom": -0.17, "energy_above_hull_meV_per_atom": 13, "cohesive_energy_eV_per_atom": 2.77, "band_gap_eV": 0.0, "states_at_fermi_level_per_eV_per_atom": 0.62, "unenhanced_sommerfeld_coefficient_mJ_per_K2_per_mol_of_atoms": 1.46, "density_g_per_cm3": 3.47, "volume_Å3_per_atom": 27.9, "magnetic_order": "none", "dimensions_of_bonding": 3, "is_polar": false, "nearest_neighbours_Å": {"Cu–Cu": 2.44, "Ca–Cu": 2.98, "Ca–Ag": 3.11}, "neighbours": {"Ca1": "3 Cu (1 at 2.98 and 2 at 3.11 Å), 2 Ag at 3.17 Å and 5 Ca (2 at 3.67, 1 at 3.69 and 2 at 3.77 Å)", "Ca2": "1 Cu at 3.10 Å, 3 Ag (2 at 3.11 and 1 at 3.22 Å) and 7 Ca at 3.62 to 3.70 Å", "Ca3": "3 Cu (1 at 3.07 and 2 at 3.19 Å), 3 Ag (2 at 3.25 and 1 at 3.35 Å) and 6 Ca (2 at 3.70, 2 at 3.77 and 2 at 3.89 Å)", "Cu": "2 Cu at 2.44 Å (121° apart) and 7 Ca at 2.98 to 3.19 Å", "Ag": "8 Ca at 3.11 to 3.35 Å"}, "lowest_mixture_of_other_formulas": [{"formula": "Ca5Ag3", "space_group": "I4/mcm", "share_of_atoms": 0.4, "formation_energy_eV_per_atom": -0.257, "structure_is_from": "the Materials Project"}, {"formula": "Ca5Cu2Ag", "space_group": "I4/mcm", "share_of_atoms": 0.4, "formation_energy_eV_per_atom": -0.146, "structure_is_from": "Alexandria"}, {"formula": "CaCu", "space_group": "P2_1/m", "share_of_atoms": 0.2, "formation_energy_eV_per_atom": -0.108, "structure_is_from": "the Materials Project"}], "energy_above_that_mixture_meV_per_atom": 13}, "notes_on_the_results": {"notes": ["The relaxed crystal is itself among the listed phases, one from Alexandria.", "No lower state came from starting with parallel or opposed spins."]}, "run_times": {"relaxation_and_ground_state": ["The learned potential PET-MAD, first guess at the structure, which DFT may not use (10 atoms): 21 s on 4 vCPUs (AMD EPYC).", "r²SCAN single point, 2 runs (10 atoms): 18 s (120 k-points, light settings) and 36 s (36 k-points, spin-polarised) on 4 vCPUs (AMD EPYC).", "r²SCAN single point, 10 runs (10 atoms): from 12 s to 44 s (both of those: 120 k-points, spin-polarised, light settings) on 16 vCPUs (AMD EPYC), summing to 3.2 min.", "r²SCAN relaxation (10 atoms, 144 k-points, 5 steps): 18 s on 16 vCPUs (AMD EPYC).", "r²SCAN single point with band energies (10 atoms, 168 k-points, bands at 227 k-points): 11 s on 16 vCPUs (AMD EPYC).", "Together these used 63 vCPU-minutes."]}}